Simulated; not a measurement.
{"formula": "Y3SnN", "space_group": "Pm-3m", "property": "plasma frequency and Fermi velocity", "method": {"name": "r²SCAN", "program": "The DFT code and BoltzTraP2 26.3.1", "known_error": "In our tests on 28 metals, its plasma frequencies missed the measured ones by 13% in the median and were mostly too high, most of all in the magnets Fe and FeSn, at 1.7 and 2.6 times the measured."}, "notes": ["BoltzTraP2 interpolated the bands from 85 irreducible k-points. The sums over the Fermi surface are at 300 K, without spin–orbit coupling. The plasma frequency is Drude's, unscreened. All electrons are taken to have one mean free path λ, which isn't calculated. Correlations that make electrons heavier are left out."], "values": {"plasma_frequency_eV": 4.17, "rms_fermi_velocity_1e5_m_per_s": 5.22, "resistivity_times_mean_free_path_1e-16_ohm_m2": 14.9}, "structure": {"cell": {"a": 4.791}, "sites": [["Y", "3c", 0, 0.5, 0.5], ["Sn", "1a", 0, 0, 0], ["N", "1b", 0.5, 0.5, 0.5]], "relaxed_in": "r²SCAN", "starting_structure": "a calculated one from the Alexandria database"}, "ground_state": {"method": "r²SCAN", "program": "dft", "energy_above_hull_meV_per_atom": 44, "magnetic_order": "none"}, "notes_on_the_results": {"notes": ["On their own k-mesh, these sums have 0.54 states per eV and atom at the Fermi level."]}, "run_times": {"this_property": ["r²SCAN single point with band energies, 3 runs (5 atoms, 500 k-points): from 6 s (bands at 40 k-points) to 16 s (bands at 320 k-points) on 4 vCPUs (AMD EPYC), summing to 31 s.", "BoltzTraP2, band interpolation and Boltzmann transport, 2 runs (5 atoms, 5 bands): 4 s (85 irreducible k-points) and 5 s (40 irreducible k-points) on 4 vCPUs (AMD EPYC).", "Together these used 2.7 vCPU-minutes."]}}